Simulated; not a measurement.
{"molecule": "TiF2(NH2)", "what": "How amidodifluorotitanium ionises, takes up an electron and breaks into ions, in the gas", "formula": "H2F2NTi", "ligands": {"NH2": "amido"}, "about": "Each species is calculated as one molecule in vacuum, in its lowest form found. Molecules are chosen to fill series, and some have never been made.", "series": ["The ions of MF2(NH2), in the gas", "The ions of Ti(NH2)X2, in the gas", "The ions of TiF2X, in the gas", "The ions of TiFₙ(NH2), in the gas", "The ions of TiF₃₋ₙ(NH2)ₙ, in the gas", "Ions by the loss of F from MF2(NH2), in the gas", "Ions by the loss of X from Ti(NH2)X2, in the gas", "Ions by the loss of F from TiF2X, in the gas", "Ions by the loss of F from TiFₙ(NH2), in the gas", "Ions by the loss of NH2 from MF2(NH2), in the gas", "Ions by the loss of NH2 from Ti(NH2)X2, in the gas", "Ions by the loss of X from TiF2X, in the gas", "Ions by the loss of NH2 from TiFₙ(NH2), in the gas"], "method": {"program": "PySCF 2.15.1, with density fitting. Our own code converges most of its orbitals, by direct minimisation, moves the atoms, and does some of its sums in a faster order.", "structures": "Relaxed in ωB97X-D3(BJ) and def2-TZVP (def2-SVP on C and H past 12 atoms), with core potentials beyond Kr, and with diffuse s and p functions for an anion. Differences of its forces gave the harmonic vibrations. Hirshfeld's charges and spins rest on spherical, spin-restricted Hartree–Fock atoms in their ground configurations, with fractional fillings.", "search": "A neutral's shapes, conformers and spins were searched with the learned potential OrbMol-v2, and then with DFT. Each ion was relaxed in its likely spins, first in def2-SVP, from the neutral's structure, from forms that the potential proposed and, with up to 8 atoms, from stretched and bent ones. It's the lowest form that any start reached, even if its bonds changed. Other isomers weren't searched for, and may lie lower.", "energies": "Differences of single points on those structures, with all electrons and scalar relativity (X2C), in x2c-TZVPPall with diffuse s, p and d functions (on H, x2c-TZVPall with a diffuse s). Each electronic state is the lowest found in ωB97X-D3(BJ), and the other methods start from it. Open shells are unrestricted, and so is a singlet where that was found to lower it. The main method is ωB97M-V, whose VV10 term is added after convergence, and B2GP-PLYP is a double hybrid. Each species has the spin that is lowest in ωB97M-V, unless all three other functionals put another lower. PBE0, and r²SCAN more so, tend to spread a hole or an extra electron too widely, which makes such ions too stable. An anion counts only if it holds its electron, in ωB97M-V and at its own structure, since the energy of one that doesn't depends on the basis.", "CCSD(T)": "On BHandHLYP's determinant of the same state, in x2c-QZVPPall with diffuse s to f functions (on H, x2c-TZVPPall with diffuse s and p). The empty orbitals are cut to the natural ones with fillings over about 10⁻⁴, and MP2 adds the rest. The valence is correlated, with the outer core of groups 1 to 12 and the filled d shell of groups 13 and 14. It isn't extrapolated to a complete basis.", "shared_terms": "Every method's value includes the same spin–orbit shift, from two-component X2C with Boettger's screening, in a split-valence basis, with 30% exact and 70% non-collinear Slater exchange, whose spin part is scaled where a transition metal's spin would otherwise change. In tests that scaling itself lowered a state by up to 0.14 eV (2% of an ionisation energy), and which states had it isn't recorded. The shift can also miss much of a degenerate level's lowering, which matters most in small radicals of heavy metals. Adiabatic values and thresholds are for 0 K, with the same unscaled zero-point energies. Vertical ones have none. An affinity is positive where the anion lies below the neutral.", "neutrals_whose_search_was_refined_in_PBE0-D3(BJ)_in_dft": ["TiF2", "NH2"]}, "checks_against_measurements": ["On 24 measured vertical ionisation energies of transition metals' compounds (d⁰ and d¹⁰ halides and oxides, metallocenes and two carbonyls), ωB97M-V is off by a mean of 0.22 eV (2.3%), which passes the limit of 5% that was set beforehand, as do its trends. It had no case like this one, so this counts as unchecked.", "On 23 measured adiabatic ionisation energies of transition metals' compounds (small oxides, carbonyls, Cp compounds and three monofluorides), ωB97M-V is off by a mean of 0.22 eV (2.9%), which passes the limit of 5% that was set beforehand, as do its trends. It had no case like this one, so this counts as unchecked.", "On 36 measured adiabatic electron affinities of transition metals' compounds (mostly oxides and carbonyls, with only two halides), ωB97M-V is off by a mean of 0.20 eV (9.8%), which passes the limit of 12% that was set beforehand, as do its trends. It had no case like this one, so this counts as unchecked.", "On 14 measured vertical detachment energies (two thirds of them of metal halides' closed-shell anions), ωB97M-V is off by a mean of 0.13 eV (2.7%), but that is too few to judge. It gave no value for 1 more. Its mean signed error is -2.0%, and its largest is 0.22 eV. Its differences between related molecules are 17% off, and 5 of the 5 that are clearly not zero have the right sign. The other methods' mean errors are PBE0-D3(BJ) 11.1% on 14, r²SCAN-D4 15.0% on 14, B2GP-PLYP-D3(BJ) 5.4% on 14, CCSD(T) 1.2% on 14.", "On 16 measured thresholds of dissociative ionisation (of halomethanes, three hydrides and three carbonyls), ωB97M-V is off by a mean of 0.25 eV (2.1%), which passes the limit of 3% that was set beforehand, as do its trends. It had no case like this one, so this counts as unchecked.", "Vertical affinities and the other thresholds have no check of their own."], "check_of_the_search": "120 of these molecules, of up to 25 atoms, were drawn at random and calculated again from other starts, with twice the search. Of 63 main-group ones, 59 kept their ionisation energies and adiabatic affinity within 0.05 eV (about 0.5% of an ionisation energy), and in 1 a value changed by over 0.2 eV or only one search found the ion. Of 57 with a transition metal, 54 kept their ionisation energies and adiabatic affinity within 0.05 eV (about 0.5% of an ionisation energy), and in none a value changed by over 0.2 eV or only one search found the ion.", "check_in_a_second_code": "Psi4 1.11 repeated ωB97M-V's single points for 56 small molecules drawn at random, from its own first guess and with no search for the electronic state. Of 99 adiabatic ionisation energies and affinities, 88 agree within 0.02 eV (about 0.2% of an ionisation energy, or 1% of an affinity), and 9 differ by over 0.1 eV. In 8 of those Psi4's total energies are the higher, as they would be if it stopped in a higher state. The median difference is 0.3 meV. ", "doubts": ["Some of these results are doubtful; see the notes after them."], "ionisation": {"vertical_ionisation_energy": {"eV": {"ωB97M-V": 8.49, "PBE0-D3(BJ)": 8.41, "r²SCAN-D4": 8.09, "B2GP-PLYP-D3(BJ)": 8.23, "CCSD(T)": 8.28}, "agreement": "They agree on its sign, and span 0.40 eV (5% of ωB97M-V's).", "of_which_eV": {"spin–orbit": 0.0}}, "adiabatic_ionisation_energy": {"eV": {"ωB97M-V": 8.22, "PBE0-D3(BJ)": 8.12, "r²SCAN-D4": 7.88, "B2GP-PLYP-D3(BJ)": 8.05, "CCSD(T)": 8.11}, "agreement": "They agree on its sign, and span 0.34 eV (4% of ωB97M-V's).", "of_which_eV": {"zero-point": 0.04, "spin–orbit": 0.0}}, "the_ion's_relaxation_from_the_neutral's_structure_in_ωB97M-V_eV": -0.32, "the_orbital_that_is_emptied_in_ωB97M-V": {"percent_on": {"Ti 3d": 75, "Ti 4s": 16, "beyond the free atoms' filled and partly filled shells": 5}, "rms_radius_Å": 1.2, "without_that_electron_it_is_a": "singlet"}}, "attachment": {"vertical_electron_affinity": {"eV": {"ωB97M-V": 0.38, "PBE0-D3(BJ)": 0.24, "r²SCAN-D4": 0.26, "B2GP-PLYP-D3(BJ)": 0.36, "CCSD(T)": 0.49}, "agreement": "They agree on its sign, and span 0.25 eV (66% of ωB97M-V's).", "of_which_eV": {"spin–orbit": 0.0}}, "adiabatic_electron_affinity": {"eV": {"ωB97M-V": 0.53, "PBE0-D3(BJ)": 0.41, "r²SCAN-D4": 0.41, "B2GP-PLYP-D3(BJ)": 0.39, "CCSD(T)": 0.48}, "agreement": "They agree on its sign, and span 0.14 eV (26% of ωB97M-V's).", "of_which_eV": {"zero-point": 0.07, "spin–orbit": 0.0}}, "anion's_vertical_detachment_energy": {"eV": {"ωB97M-V": 0.95, "PBE0-D3(BJ)": 0.88, "r²SCAN-D4": 0.89, "B2GP-PLYP-D3(BJ)": 0.81, "CCSD(T)": 0.92}, "agreement": "They agree on its sign, and span 0.14 eV (15% of ωB97M-V's).", "of_which_eV": {"spin–orbit": 0.0}}, "the_ion's_relaxation_from_the_neutral's_structure_in_ωB97M-V_eV": -0.09, "the_extra_electron's_orbital_in_the_relaxed_anion_in_ωB97M-V": {"percent_on": {"Ti 3d": 69, "Ti 4s": 27}, "rms_radius_Å": 1.6, "note": "One of the two states is a broken-symmetry singlet, which can make this orbital too local.", "without_that_electron_it_is_a": "doublet"}}, "breaking": {"a_threshold_is": "The least energy that an electron has to bring, for two parts at rest in their lowest forms. An ion can appear later than that, since no barrier or rate of breaking is calculated, and attachment happens only at the molecule's resonances, which aren't calculated either. A negative threshold means that the step gives out energy. To break a bond into neutrals or an ion pair, an electron usually has to excite the molecule first, which can take several eV more than the energy given. Only the breaks that are listed were calculated, and another, such as one within a ligand or the loss of H2 or HX, may need less.", "breaks": [{"parts": [{"species": "TiF(NH2)", "name": "amidofluorotitanium", "spins": {"TiF(NH2)": "triplet", "TiF(NH2)⁺": "doublet", "TiF(NH2)⁻": "doublet"}, "in_ωB97M-V_eV": {"adiabatic ionisation energy": 6.99, "adiabatic electron affinity": 0.7}}, {"species": "F", "name": "fluorine atom", "spins": {"F": "doublet", "F⁺": "triplet", "F⁻": "singlet"}, "in_ωB97M-V_eV": {"adiabatic ionisation energy": 17.43, "adiabatic electron affinity": 3.34}}], "thresholds": [{"bond dissociation energy at 0 K": "TiF2(NH2) → TiF(NH2) + F", "eV": {"ωB97M-V": 6.46, "PBE0-D3(BJ)": 6.37, "r²SCAN-D4": 6.6, "B2GP-PLYP-D3(BJ)": 6.48, "CCSD(T)": 6.64}, "agreement": "They agree on its sign, and span 0.27 eV (4% of ωB97M-V's).", "of_which_eV": {"zero-point": -0.09, "spin–orbit": 0.0}}, {"dissociative ionisation": "e⁻ + TiF2(NH2) → TiF(NH2)⁺ + F + 2 e⁻", "eV": {"ωB97M-V": 13.45, "PBE0-D3(BJ)": 13.38, "r²SCAN-D4": 13.61, "B2GP-PLYP-D3(BJ)": 13.5, "CCSD(T)": 13.68}, "agreement": "They agree on its sign, and span 0.30 eV (2% of ωB97M-V's).", "of_which_eV": {"zero-point": -0.05, "spin–orbit": 0.0}, "dissociation_energy_of_TiF2(NH2)⁺_into_these_in_ωB97M-V_eV": 5.23}, {"dissociative ionisation": "e⁻ + TiF2(NH2) → TiF(NH2) + F⁺ + 2 e⁻", "eV": {"ωB97M-V": 23.89, "PBE0-D3(BJ)": 23.8, "r²SCAN-D4": 24.12, "B2GP-PLYP-D3(BJ)": 23.85, "CCSD(T)": 23.96}, "agreement": "They agree on its sign, and span 0.32 eV (1% of ωB97M-V's).", "of_which_eV": {"zero-point": -0.09, "spin–orbit": 0.0}, "dissociation_energy_of_TiF2(NH2)⁺_into_these_in_ωB97M-V_eV": 15.67}, {"dissociative attachment": "e⁻ + TiF2(NH2) → TiF(NH2)⁻ + F", "eV": {"ωB97M-V": 5.76, "PBE0-D3(BJ)": 5.82, "r²SCAN-D4": 6.09, "B2GP-PLYP-D3(BJ)": 5.93, "CCSD(T)": 5.85}, "agreement": "They agree on its sign, and span 0.33 eV (6% of ωB97M-V's).", "of_which_eV": {"zero-point": -0.12, "spin–orbit": 0.0}, "dissociation_energy_of_TiF2(NH2)⁻_into_these_in_ωB97M-V_eV": 6.29}, {"dissociative attachment": "e⁻ + TiF2(NH2) → TiF(NH2) + F⁻", "eV": {"ωB97M-V": 3.13, "PBE0-D3(BJ)": 3.15, "r²SCAN-D4": 3.31, "B2GP-PLYP-D3(BJ)": 3.13, "CCSD(T)": 3.3}, "agreement": "They agree on its sign, and span 0.18 eV (6% of ωB97M-V's).", "of_which_eV": {"zero-point": -0.09, "spin–orbit": 0.0}, "dissociation_energy_of_TiF2(NH2)⁻_into_these_in_ωB97M-V_eV": 3.66}, {"ion pair": "e⁻ + TiF2(NH2) → TiF(NH2)⁺ + F⁻ + e⁻", "eV": {"ωB97M-V": 10.11, "PBE0-D3(BJ)": 10.16, "r²SCAN-D4": 10.32, "B2GP-PLYP-D3(BJ)": 10.15, "CCSD(T)": 10.33}, "agreement": "They agree on its sign, and span 0.22 eV (2% of ωB97M-V's).", "of_which_eV": {"zero-point": -0.05, "spin–orbit": 0.0}}]}, {"parts": [{"species": "TiF2", "name": "titanium difluoride", "spins": {"TiF2": "triplet", "TiF2⁺": "doublet", "TiF2⁻": "doublet"}, "in_ωB97M-V_eV": {"adiabatic ionisation energy": 7.85, "adiabatic electron affinity": 1.07}}, {"species": "NH2", "name": "amino radical", "spins": {"NH2": "doublet", "NH2⁺": "triplet", "NH2⁻": "singlet"}, "in_ωB97M-V_eV": {"adiabatic ionisation energy": 11.11, "adiabatic electron affinity": 0.67}}], "thresholds": [{"bond dissociation energy at 0 K": "TiF2(NH2) → TiF2 + NH2", "eV": {"ωB97M-V": 4.07, "PBE0-D3(BJ)": 4.02, "r²SCAN-D4": 4.1, "B2GP-PLYP-D3(BJ)": 4.08, "CCSD(T)": 4.25}, "agreement": "They agree on its sign, and span 0.23 eV (6% of ωB97M-V's).", "of_which_eV": {"zero-point": -0.17, "spin–orbit": 0.0}}, {"dissociative ionisation": "e⁻ + TiF2(NH2) → TiF2⁺ + NH2 + 2 e⁻", "eV": {"ωB97M-V": 11.91, "PBE0-D3(BJ)": 11.92, "r²SCAN-D4": 11.97, "B2GP-PLYP-D3(BJ)": 11.97, "CCSD(T)": 12.13}, "agreement": "They agree on its sign, and span 0.22 eV (2% of ωB97M-V's).", "of_which_eV": {"zero-point": -0.15, "spin–orbit": 0.0}, "dissociation_energy_of_TiF2(NH2)⁺_into_these_in_ωB97M-V_eV": 3.7}, {"dissociative ionisation": "e⁻ + TiF2(NH2) → TiF2 + NH2⁺ + 2 e⁻", "eV": {"ωB97M-V": 15.18, "PBE0-D3(BJ)": 15.12, "r²SCAN-D4": 15.18, "B2GP-PLYP-D3(BJ)": 15.16, "CCSD(T)": 15.38}, "agreement": "They agree on its sign, and span 0.26 eV (2% of ωB97M-V's).", "of_which_eV": {"zero-point": -0.24, "spin–orbit": 0.0}, "dissociation_energy_of_TiF2(NH2)⁺_into_these_in_ωB97M-V_eV": 6.96}, {"dissociative attachment": "e⁻ + TiF2(NH2) → TiF2⁻ + NH2", "eV": {"ωB97M-V": 3.0, "PBE0-D3(BJ)": 3.18, "r²SCAN-D4": 3.27, "B2GP-PLYP-D3(BJ)": 3.09, "CCSD(T)": 3.15}, "agreement": "They agree on its sign, and span 0.27 eV (9% of ωB97M-V's).", "of_which_eV": {"zero-point": -0.19, "spin–orbit": 0.0}, "dissociation_energy_of_TiF2(NH2)⁻_into_these_in_ωB97M-V_eV": 3.53}, {"dissociative attachment": "e⁻ + TiF2(NH2) → TiF2 + NH2⁻", "eV": {"ωB97M-V": 3.4, "PBE0-D3(BJ)": 3.48, "r²SCAN-D4": 3.57, "B2GP-PLYP-D3(BJ)": 3.43, "CCSD(T)": 3.53}, "agreement": "They agree on its sign, and span 0.17 eV (5% of ωB97M-V's).", "of_which_eV": {"zero-point": -0.19, "spin–orbit": 0.0}, "dissociation_energy_of_TiF2(NH2)⁻_into_these_in_ωB97M-V_eV": 3.93}, {"ion pair": "e⁻ + TiF2(NH2) → TiF2⁺ + NH2⁻ + e⁻", "eV": {"ωB97M-V": 11.24, "PBE0-D3(BJ)": 11.38, "r²SCAN-D4": 11.44, "B2GP-PLYP-D3(BJ)": 11.32, "CCSD(T)": 11.41}, "agreement": "They agree on its sign, and span 0.20 eV (2% of ωB97M-V's).", "of_which_eV": {"zero-point": -0.16, "spin–orbit": 0.0}}]}], "notes": ["In ωB97M-V the lowest dissociative ionisation here is e⁻ + TiF2(NH2) → TiF2⁺ + NH2 + 2 e⁻, at 11.91 eV. It's the lowest in the other methods too.", "In ωB97M-V the lowest dissociative attachment here is e⁻ + TiF2(NH2) → TiF2⁻ + NH2, at 3.00 eV. Another is lower in PBE0-D3(BJ)."]}, "structures": [{"species": "TiF2(NH2)", "spin": "doublet", "⟨S²⟩_in_ωB97M-V": 0.75, "starts_relaxed": {"by the learned potential": 24, "by DFT": 5}, "in_ωB97X-D3(BJ)": {"parts": [{"part": "Ti", "count": 1, "Hirshfeld_charge_e": 0.67, "Hirshfeld_spin": 0.99}, {"part": "F", "count": 2, "distances_Å": {"Ti–F": 1.789}, "Hirshfeld_charge_e": -0.28, "Hirshfeld_spin": 0.0}, {"part": "NH2", "count": 1, "distances_Å": {"Ti–N": 1.89}, "Hirshfeld_charge_e": -0.12, "Hirshfeld_spin": 0.0}], "angles_degrees": {"F–Ti–F": [125], "F–Ti–N": [117, 118]}, "zero_point_energy_eV": 0.788, "harmonic_wavenumbers_cm⁻¹": "127 160 175 334 480 526 642 738 752 1546 3568 3658", "atoms_Å": "Ti 0.000 0.000 0.000; F -0.029 -1.761 -0.316; F 0.023 1.267 -1.262; N 0.004 0.570 1.802; H 0.024 1.533 2.111; H -0.014 -0.036 2.612"}}, {"species": "TiF2(NH2)⁺", "spin": "singlet", "spins_relaxed": ["singlet", "triplet"], "starts_relaxed": {"by the learned potential": 26, "by DFT": 8}, "in_ωB97X-D3(BJ)": {"parts": [{"part": "Ti", "count": 1, "Hirshfeld_charge_e": 1.14}, {"part": "F", "count": 2, "distances_Å": {"Ti–F": 1.713}, "Hirshfeld_charge_e": -0.15}, {"part": "NH2", "count": 1, "distances_Å": {"Ti–N": 1.798}, "Hirshfeld_charge_e": 0.16}], "angles_degrees": {"F–Ti–F": [125], "F–Ti–N": [114]}, "zero_point_energy_eV": 0.828, "harmonic_wavenumbers_cm⁻¹": "73 194 198 486 570 724 768 863 903 1532 3476 3569", "atoms_Å": "Ti 0.000 0.000 0.000; F -0.323 -1.682 0.046; F -0.282 1.027 -1.342; N -0.133 0.818 1.596; H -0.214 1.827 1.723; H -0.228 0.333 2.488"}}, {"species": "TiF2(NH2)⁻", "spin": "singlet", "⟨S²⟩_in_ωB97M-V": 0.35, "spins_relaxed": ["singlet", "triplet"], "electronic_energies_of_other_low_spins_over_this_one_eV": {"triplet": {"ωB97M-V": 0.01, "PBE0-D3(BJ)": -0.12, "r²SCAN-D4": 0.02, "B2GP-PLYP-D3(BJ)": -0.1}}, "starts_relaxed": {"by the learned potential": 44, "by DFT": 14}, "in_ωB97X-D3(BJ)": {"parts": [{"part": "Ti", "count": 1, "Hirshfeld_charge_e": 0.09, "Hirshfeld_spin": 0.0}, {"part": "F", "count": 2, "distances_Å": {"Ti–F": 1.864}, "Hirshfeld_charge_e": -0.37, "Hirshfeld_spin": 0.0}, {"part": "NH2", "count": 1, "distances_Å": {"Ti–N": 1.986}, "Hirshfeld_charge_e": -0.35, "Hirshfeld_spin": 0.0}], "angles_degrees": {"F–Ti–F": [121], "F–Ti–N": [119]}, "zero_point_energy_eV": 0.722, "harmonic_wavenumbers_cm⁻¹": "112 153 160 174 254 398 493 604 612 1520 3544 3626", "atoms_Å": "Ti 0.000 0.000 0.000; F -1.200 -1.333 0.509; F -0.524 1.396 -1.118; N 1.870 -0.064 0.664; H 2.644 -0.534 0.211; H 2.208 0.369 1.514"}}], "notes_on_the_results": {"doubts": ["CCSD(T) is unsure, since its triples move it by 0.61 eV for the vertical ionisation energy.", "The methods disagree on the spin of TiF2(NH2)⁻: the triplet is lower in PBE0-D3(BJ) and B2GP-PLYP-D3(BJ), by up to 0.12 eV. The relaxed TiF2(NH2)⁻ is taken as the singlet in every method.", "In ωB97M-V, TiF2(NH2)⁻ is a mixture of spins (⟨S²⟩ is 0.35, against 0.00 for a pure singlet), and no energy is corrected for that.", "In the reference determinant of CCSD(T), TiF(NH2)⁻ is a mixture of spins (⟨S²⟩ is 0.97, against 0.75 for a pure doublet), which makes CCSD(T) and B2GP-PLYP-D3(BJ) less sure."]}, "run_times": ["search over shapes, conformers and spins, with the learned potential OrbMol-v2, 2 runs (5 to 6 atoms): 20 to 27 s each on 4 vCPUs (AMD EPYC).", "ωB97X-D3(BJ) relaxations of a neutral species, with its vibrations, and its single points in four functionals and with spin–orbit coupling, and its ions at that structure, its Hartree–Fock orbitals and its dipole in small fields, in PySCF, 5 runs (1 to 6 atoms): 14 to 1,344 s each on 4 vCPUs (AMD EPYC, Intel Xeon).", "CCSD(T) in a quadruple-zeta basis, in PySCF, 6 runs (6 atoms): 52 to 419 s each on 16 vCPUs (AMD EPYC).", "search over the ions' shapes, conformers and spins, with the learned potential OrbMol-v2, 4 runs (3 to 6 atoms): 16 to 29 s each on 4 vCPUs (AMD EPYC).", "ωB97X-D3(BJ) relaxations of a cation, with its vibrations, and its single points in four functionals and with spin–orbit coupling, in PySCF, 5 runs (1 to 6 atoms): 10 to 442 s each on 4 vCPUs (AMD EPYC).", "ωB97X-D3(BJ) relaxations of an anion, with its vibrations, and its single points in four functionals and with spin–orbit coupling, in PySCF, 5 runs (1 to 6 atoms): 13 to 985 s each on 4 vCPUs (AMD EPYC).", "CCSD(T) in a quadruple-zeta basis, in PySCF, 6 runs (3 to 5 atoms): 83 to 779 s each on 8 vCPUs (AMD EPYC, Intel Xeon).", "CCSD(T) in a quadruple-zeta basis, in PySCF, 6 runs (1 to 3 atoms): 7 to 10 s each on 4 vCPUs (AMD EPYC).", "a repeat of two charges' ωB97M-V single points, for the orbital between them, in PySCF (6 atoms): 109 s on 4 vCPUs (Intel Xeon)."]}